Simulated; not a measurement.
{"step": "CH3CHCH2* → CH3CHCH* + H*", "face": "MnP-type RhSi(011)", "about": "Part of a network of reactions for the thermal atomic layer deposition of RhSi on itself. The slab was cut from the crystal at rev-vdW-DF2's lattice (a = 5.570, b = 3.107, c = 6.393 Å), and is 7.0 Å thick, with its lowest 50% of atoms held and Si outermost. In rev-vdW-DF2 it had the lowest surface energy of 38 endings of 9 low-index faces that aren't polar, each in its smallest cell, at chemical potentials midway between those of the film's equilibria with its two neighbouring solids. In rev-vdW-DF2's tests of this slab with Cl, CO and an adatom, a finer k-mesh than the energies' moved an energy of adsorption by up to 0.02 eV (1.2%), and more held layers by 0.05 eV (3.8%), where the percentages are of those energies' mean size. The film is taken to be this form of the crystal, though it may grow in another, or be amorphous.", "method": "Plane-wave PAW DFT in our DFT code. rev-vdW-DF2 made the structures and vibrations, from starts that learned potentials proposed, and r²SCAN+rVV10, optB88-vdW and RPBE are single points on those structures. optB88-vdW is close kin to rev-vdW-DF2, so their agreement shows little, and RPBE has no dispersion, so it binds large fragments too weakly. A star marks what is adsorbed. Each fragment is alone in its cell on a clean face, where a film that grows is crowded and rough. Energies are electronic, with no zero-point energy unless they say so. The slab is Rh48Si48, with its lowest 48 atoms held, in a cell of 1.58 nm² by 25 Å, with a dipole correction. Its k-mesh is 2×2 shifted for structures and 2×2 shifted for energies, which are extrapolated from a Gaussian smearing of 0.2 eV. Each energy had a search for lower electronic states. rev-vdW-DF2's also tested for a magnet, and the other methods have spin only where it found one. Wavenumbers are with the slab held still, so by the reduced mass the stretch of a bond to one of its atoms is too low, by up to about half where that atom is much the lighter. Reactants and products are each at their lowest found, and apart, from runs that aren't among those timed here. Free molecules and solids were relaxed in rev-vdW-DF2 too, in cells and meshes of their own, and each method has one cutoff for them and the slab. Atoms count as bonded within 1.22 times the sum of their covalent radii plus 0.1 Å, and hollows of different stacking aren't told apart.", "search": "The learned potential PET-MAD began 18 scans and 40 guesses with the bonds half made, and refined the lowest, which it also tried at 24 other places. Another learned potential climbed from 32 copies of the lowest tops. DFT tried 4 of the lowest paths, and a lower one may exist. Moves between sites and conformers are taken to be faster than the step. One calculator jumped between all these structures, which is the likely cause of any warning on its trajectory's energy.", "known_errors": ["Against 15 barriers of small molecules on Ru, Rh, Ir and NiAl, derived from measurements (three are those of functionals that match molecular beams, one of them RPBE), the mean absolute error was 0.41 eV (46% of the mean size) in rev-vdW-DF2, 0.50 (55%) in r²SCAN+rVV10, 0.35 (39%) in optB88-vdW and 0.16 (18%) in RPBE. On average rev-vdW-DF2 put the 7 from the gas 0.56 eV (77%) too low, the 5 splittings on the surface 0.29 eV (31%) too low and the 3 recombinations 0.28 eV (22%) too high. In rev-vdW-DF2, 29 differences between them of over 0.2 eV (0.87 on average) were 58% off, and 86% had the right sign. So rev-vdW-DF2 missed our pass mark (0.2 eV and 25%, with differences under 50% off and 85% right in sign). RPBE met it. Trends between faces are barely tested. No measured case had a halogen, a precursor or a large ligand, or was on Mo or a silicide.", "A random 162 steps were searched again on PET-MAD alone, about three times as hard and from another seed. In rev-vdW-DF2 its top was over 0.1 eV lower (about 14% of a typical barrier) in 24, and that much higher in 11. Only 10 of the lower ones were converged saddles that lead to the products, and those were at most 0.5 eV lower.", "As a test of the program alone, VASP made r²SCAN+rVV10 single points on the same structures for 1099 steps of smaller fragments without spin. Its barriers differed from our DFT code's by a mean 0.004 eV (0.6% of their mean size), and by at most 0.03."], "outcome": "The top is a saddle that was converged on DFT's forces, with a negative curvature along its mode. DFT relaxations from its two sides gave the structures before and after it. Those could stop at 0.05 eV/Å, so either may be a shelf and no true minimum.", "top_above_the_reactants_eV": {"rev-vdW-DF2": 0.86, "r²SCAN+rVV10": 0.86, "optB88-vdW": 0.99, "RPBE": 1.06, "range": "0.20 eV, 21% of their mean size (0.13 eV without RPBE)"}, "top_above_the_free_molecule_eV": {"rev-vdW-DF2": -0.1, "r²SCAN+rVV10": -0.24, "optB88-vdW": -0.03, "RPBE": 0.81, "range": "1.05 eV, 356% of their mean size (0.21 eV without RPBE)", "signs": "differ, but only by RPBE's"}, "reaction_energy_eV": {"rev-vdW-DF2": 0.22, "r²SCAN+rVV10": 0.18, "optB88-vdW": 0.2, "RPBE": 0.01, "range": "0.21 eV, 138% of their mean size (0.04 eV without RPBE)", "signs": "too near zero to tell"}, "rates": {"about": "By transition-state theory, at kT/h over the highest in free energy of the top and the two sides, with no tunnelling, diffusion or count of equivalent paths. Where two fragments meet, a constant is per site, and is to be multiplied by both coverages. The adsorbate's atoms vibrate harmonically on a rigid slab, with imaginary modes and those under 50 cm⁻¹ raised to that, which understates the entropy of what is loosely bound.", "°C": [200, 300, 400], "forward": {"rev-vdW-DF2_zero_point_change_to_the_top_eV": -0.16, "rev-vdW-DF2_prefactor_over_the_top_at_300_°C_per_s": "5.4e+12", "log10_rate_constant_per_s": {"rev-vdW-DF2": [5.3, 6.6, 7.6], "r²SCAN+rVV10": [5.2, 6.6, 7.6], "optB88-vdW": [3.8, 5.4, 6.6], "RPBE": [3.0, 4.8, 6.0], "range": [2.3, 1.8, 1.6], "range_without_RPBE": [1.5, 1.2, 1.0]}}, "backward": {"rev-vdW-DF2_zero_point_change_to_the_top_eV": -0.05, "rev-vdW-DF2_prefactor_over_the_top_at_300_°C_per_s": "3.5e+11", "log10_rate_constant_per_s": {"rev-vdW-DF2": [5.4, 6.4, 7.2], "r²SCAN+rVV10": [4.9, 6.0, 6.8], "optB88-vdW": [3.6, 5.0, 6.0], "RPBE": [0.9, 2.7, 4.0], "range": [4.5, 3.7, 3.2], "range_without_RPBE": [1.8, 1.4, 1.2]}}, "from_the_gas": {"about": "Of an ideal gas that is trapped at every collision, and then either leaves or takes this step, on 15 sites a nm².", "collisions_per_site_and_s_at_10_Pa": [12000.0, 11000.0, 10000.0], "log10_chance_per_collision": {"rev-vdW-DF2": [-3.0, -3.3, -3.5], "r²SCAN+rVV10": [-1.6, -2.1, -2.5], "optB88-vdW": [-3.8, -3.9, -4.0], "RPBE": [-12.7, -11.3, -10.3], "range": [11.1, 9.2, 7.8], "range_without_RPBE": [2.2, 1.8, 1.5]}}}, "in_rev-vdW-DF2": {"apart": {"CH3CHCH2*": "C to 1 Si (×2)", "CH3CHCH*": "C to 1 Si", "H*": "H to 1 Si"}, "along_the_path": {"before": {"eV_against_the_top_on_the_structures_mesh": -0.86, "parting_C1–H2_Å": 1.1, "bonded": "C to 1 Si (×2)"}, "top": {"eV_against_the_top_on_the_structures_mesh": 0.0, "parting_C1–H2_Å": 1.69, "bonded": "C to 1 Rh and 1 Si; H to 1 Rh; C to 1 Si"}, "after": {"eV_against_the_top_on_the_structures_mesh": -0.17, "parting_C1–H2_Å": 2.33, "bonded": "C to 1 Rh and 1 Si; H to 2 Rh; C to 1 Si"}}, "at_the_top": {"bonds_to_the_slab_Å": {"C1–Si(s)": [1.89], "C1–Rh(s)": [2.3], "H2–Rh(s)": [1.67], "C4–Si(s)": [1.96]}, "own_bonds_Å": {"C1–H3": 1.1, "C1–C4": 1.54, "C4–H5": 1.1, "C4–C6": 1.53, "C6–H7": 1.1, "C6–H8": 1.1, "C6–H9": 1.1}, "bader_charge_e": -1.22, "bader_charges_e": {"C1": -0.75, "H2": -0.01, "H3": 0.05, "C4": -0.54, "H5": 0.02, "C6": 0.03, "H7": -0.01, "H8": -0.01, "H9": 0.0}, "work_function_eV": {"clean": 4.84, "with_it": 4.58}, "d_band_centre_of_the_bonded_atoms_when_clean_eV": -2.06, "largest_move_of_a_slab_atom_Å": 0.25, "wavenumbers_cm-1": "795i 75 164 240 275 298 374 469 568 630 865 906 964 1005 1036 1080 1155 1236 1355 1431 1439 1654 2908 2913 2956 2967 3000", "structure_Å": "C1 0.00 0.00 1.35; H2 1.48 -0.17 0.54; H3 0.55 -0.70 2.00; C4 -0.07 1.44 1.89; H5 -1.03 1.60 2.41; C6 1.10 1.76 2.83; H7 1.10 1.09 3.70; H8 2.06 1.65 2.31; H9 1.03 2.80 3.20; Rh(s) 0.66 0.31 -0.84; Si(s) -1.32 -0.76 0.23; Si(s) -0.02 2.46 0.22"}}, "notes": ["No barrier was sought between the gas and its adsorbed state."], "run_times": ["a search for a fragment's poses with the learned potential PET-MAD (105 atoms): 466 s on 16 vCPUs (AMD EPYC).", "a search for a step's saddles with the learned potential PET-MAD (105 atoms): 949 s on 16 vCPUs (AMD EPYC).", "rev-vdW-DF2 search for a saddle and its ends in our DFT code, with the learned potential PET-MAD choosing the steps, 2 runs (105 atoms): 683 to 806 s each on 16 vCPUs (AMD EPYC).", "rev-vdW-DF2 relaxation of a slab in our DFT code (96 atoms): 34 s on 16 vCPUs (AMD EPYC).", "rev-vdW-DF2 single point on a slab in our DFT code, with a search for lower electronic states, 3 runs (96 to 105 atoms): 30 to 312 s each on 16 vCPUs (AMD EPYC).", "r²SCAN+rVV10 single point on a slab in our DFT code, with a search for lower electronic states, 2 runs (96 to 105 atoms): 138 to 159 s each on 16 vCPUs (AMD EPYC).", "optB88-vdW single point on a slab in our DFT code, with a search for lower electronic states, 2 runs (96 to 105 atoms): 26 to 72 s each on 16 vCPUs (AMD EPYC).", "RPBE single point on a slab in our DFT code, with a search for lower electronic states, 2 runs (96 to 105 atoms): 19 to 26 s each on 16 vCPUs (AMD EPYC).", "searches for saddles and their ends with a learned potential, and not DFT (105 atoms): 36 s on one shared H100.", "rev-vdW-DF2 force constants of an adsorbate by finite differences in our DFT code, 2 runs (105 atoms): 497 to 573 s each on 16 vCPUs (AMD EPYC)."]}